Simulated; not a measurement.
{"formula": "Rb2PbO3", "space_group": "Cmc2_1", "property": "spontaneous polarisation and its reversal", "method": {"name": "r²SCAN, by the Berry phase along a path from a relaxed non-polar structure, at 0 K", "program": "The DFT code, with our own scripts for that structure, the path, the branch and the barrier", "known_error": "In our tests on 22 ferroelectric phases, the polarisation at 0 K was typically 28% from the one measured at finite temperature and usually too high, by half or more in all five with barriers under 5 meV per atom. At worst it was 6.6 times the measured one in SrBi₂Ta₂O₉ and 3.5 times in Sn₂P₂S₆, or 1.9 and 2.3 times other published values, which we took up only after seeing those misses. No measurement tests the barrier or the field."}, "notes": ["The polarisation is the change from the reference, a non-polar structure halfway to the reversed crystal, on the one branch that the Berry phase follows over 6 points of a path from there to the crystal, which are interpolated and not relaxed. It is the charge that this route carries, and one that moves other atoms, or turns whole molecules, can give another size or the opposite sign.", "The reference was relaxed with its symmetry held, and is given with its own axes, origin and order of sites.", "The shifts of the crystal's sites run from the reference to the crystal, and are measured from the mean of the O atoms.", "The reference is the top of the path. Another route could be easier.", "The ideal field comes from the path's steepest slope of the energy against the polarisation, with the whole crystal turning over at once. Real crystals switch at far lower fields, by moving the walls between domains, if they don't break down first.", "Of five far references that were found, DFT was given only the one that a learned potential, PET-OMat, chose after relaxing each itself. No value here is the potential's.", "References were sought only in the crystal's primitive cell. An antipolar order that needs a larger cell wasn't tried, and could lie far lower, even below the crystal.", "Where a cation has a lone pair, as Pb, Bi and Sn can, r²SCAN can greatly overstate the polar distortion, as it did in PbTiO₃ and Sn₂P₂S₆.", "The values leave out spin–orbit coupling.", "The remaining notes are on the crystal's structure and ground state.", "The gap in r²SCAN is typically 20 to 30% too narrow, by our tests."], "caution": "Some of these results are doubtful; see the notes after them.", "values": {"spontaneous_polarisation_μC_per_cm2": 11.8, "switching_barrier_upper_bound_meV_per_atom": 4.1, "polar_well_depth_upper_bound_meV_per_atom": 4.1, "ideal_switching_field_upper_bound_MV_per_cm": 4.2, "its_components_along_the_axes_μC_per_cm2": {"c": 11.8}, "quanta_between_branches_μC_per_cm2": {"c": 39.6}, "shifts_along_the_polarisation_Å": {"Rb": 0.26, "Pb": 0.11, "O1": -0.33, "O2": 0.17}, "reference_band_gap_eV": 1.84, "reference_energy_above_the_crystal_meV_per_atom": 4.1, "reference_structure": {"space_group": "Cmcm", "cell": {"a": 10.807, "b": 7.531, "c": 6.023}, "sites": [["Rb", "8g", 0.1624, 0.1455, 0.25], ["Pb", "4c", 0, 0.5924, 0.25], ["O", "4c", 0, 0.8616, 0.25], ["O", "8e", 0.3684, 0, 0]]}}, "structure": {"cell": {"a": 10.932, "b": 7.411, "c": 6.048}, "sites": [["Rb", "8b", 0.1621, 0.1428, 0], ["Pb", "4a", 0, 0.4068, 0.4739], ["O", "4a", 0, 0.139, 0.4011], ["O", "8b", 0.1295, 0.5216, 0.2341]], "relaxed_in": "r²SCAN", "starting_structure": "a measured one from the Crystallography Open Database"}, "ground_state": {"method": "r²SCAN", "program": "dft", "energy_above_hull_meV_per_atom": 0, "magnetic_order": "none"}, "notes_on_the_results": {"notes": ["The path has a gap at every point that was calculated.", "The search went on to far references, which take a large shear, or a shift of over 1.2 Å for some atom or 0.56 Å as a root mean square. Their paths' values are printed only for comparison, since a real crystal may well not switch by so long a route.", "A far one, in space group C2/m, lies 130 meV per atom above the crystal. Its unrelaxed path's barrier is 264 meV per atom, and it carries 27.7 μC/cm²."]}, "run_times": {"this_property": ["r²SCAN relaxation, 3 runs (12 atoms, 36 k-points): from 12 s (6 steps) to 24 s (11 steps) on 4 vCPUs (AMD EPYC), summing to 50 s.", "r²SCAN single point, 2 runs (12 atoms, 150 k-points): 19 to 23 s each on 4 vCPUs (AMD EPYC).", "r²SCAN single point with band energies, 3 runs (12 atoms, 36 k-points): from 10 s (bands at 4 k-points) to 21 s (bands at 70 k-points) on 4 vCPUs (AMD EPYC), summing to 43 s.", "r²SCAN single point with band energies (12 atoms, 36 k-points, bands at 98 k-points): 9 s on 16 vCPUs (AMD EPYC).", "r²SCAN single point with Berry-phase polarisation, 15 runs (12 atoms, 150 k-points): 19 to 34 s each on 4 vCPUs (AMD EPYC), summing to 6.3 min.", "The learned potential PET-OMat, screening of polarisation-switching paths (12 atoms, 5 paths): 25 s on 4 vCPUs (Intel Xeon).", "Together these used 38 vCPU-minutes."]}}